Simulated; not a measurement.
{"formula": "Gd2NBr3", "space_group": "P-1", "property": "lattice thermal conductivity", "of": {"temperature_K": 600}, "method": {"name": "the phonons' Boltzmann equation with three-phonon, four-phonon and isotope scattering but none by spins, and wave-like tunnelling between branches, on forces from r²SCAN+rVV10", "program": "The DFT code, phono3py 4.13 and FourPhonon 1.3, with our own scripts for the force constants", "known_error": "In our test of r²SCAN near 300 K on 7 crystals with such strongly damped phonons, it was typically a factor of 1.4 from the measured value, and mostly too low. None of those was a metal or a magnet, or held hydrogen."}, "notes": ["The conductivity is a mean over directions, for the perfect lattice as it is at 0 K, whether or not that survives to this temperature.", "The force constants were fitted to the forces in 142 randomly displaced supercells, with Born charges found by perturbation theory with PBEsol, on the crystal as relaxed in that.", "The forces are those of the ferrimagnetic state that was calculated, at 0 K. Heat that the spins carry is left out, and so is their scattering of phonons. That scattering would lower the lattice's part, above all where the spins are disordered. In our test at 300 K, MnF₂, MnO and MnTe, and NiO and Fe₂O₃ with a U, came out at 0.7 to 1.4 times their measured conductivities, but Cr₂O₃ at 3.4 times.", "The strongest bonds set the cubic forces' share, which says little of a loosely held atom.", "The carriers' medians are weighted by the heat that each mode carries, and that of the free path needn't be the product of the other two. These medians follow whichever modes still carry the heat, so more scattering can raise them.", "The carriers' speed along a direction is only its part that way, and the figures that name no direction are of the mean.", "Branches are counted from the lowest at each wavevector.", "The phonons' mesh has 245 wavevectors, and a listed mode's share of the heat is that of all its equivalent wavevectors together. The modes nearest Γ also stand for the longer waves that the mesh misses, so their shares, and those of the lowest frequencies, depend on the mesh. The four-phonon rates are sampled at random, so the lifetime and share of a mode that is scattered mostly that way can be far off.", "Tunnelling between branches is in the conductivity, and is left out of the shares of the heat and of the medians.", "An element's sites are numbered in the order in which the structure lists them.", "The heat capacity and the diffusivity too are the vibrations' alone.", "Wavevectors q are in the reciprocal axes of the conventional cell.", "The remaining notes are on the crystal's structure and ground state.", "The gap of a halide in r²SCAN+rVV10 is typically 25 to 35% too narrow, by our tests.", "r²SCAN+rVV10 can choose the wrong magnetic order, or give one to a crystal that really has none."], "caution": "Some of these results are doubtful; see the notes after them.", "structure": {"cell": {"a": 8.231, "b": 8.338, "c": 10.264, "alpha": 107.25, "beta": 103.84, "gamma": 99.24}, "sites": [["Gd", "2i", 0.0725, 0.4182, 0.3566], ["Gd", "2i", 0.2002, 0.2571, 0.6742], ["Gd", "2i", 0.3443, 0.5789, 0.0596], ["Gd", "2i", 0.4073, 0.6601, 0.7291], ["N", "2i", 0.1529, 0.4773, 0.5934], ["N", "2i", 0.4023, 0.4721, 0.8521], ["Br", "2i", 0.035, 0.6394, 0.1731], ["Br", "2i", 0.0731, 0.0698, 0.3629], ["Br", "2i", 0.2237, 0.8167, 0.9113], ["Br", "2i", 0.2255, 0.2558, 0.1122], ["Br", "2i", 0.4291, 0.656, 0.4364], ["Br", "2i", 0.4546, 0.0547, 0.7418]], "relaxed_in": "r²SCAN+rVV10", "starting_structure": "a measured one from the Crystallography Open Database"}, "values": {"conductivity_W_per_m_K": 0.59, "conductivity_by_axis_W_per_m_K": {"a": 0.49, "b": 0.53, "c": 0.72}, "principal_conductivities_W_per_m_K": [0.38, 0.44, 0.94], "isotopically_pure_conductivity_W_per_m_K": 0.59, "conductivity_in_100_nm_grains_W_per_m_K": 0.55, "conductivity_by_axis_within_one_100_nm_grain_W_per_m_K": {"a": 0.46, "b": 0.49, "c": 0.68}, "frequency_below_which_heat_is_carried_in_100_nm_grains_cm-1": {"50%": 31, "90%": 484}, "percent_of_heat_by_the_lowest_three_branches_in_100_nm_grains": 54, "lattice_thermal_diffusivity_mm2_per_s": 0.38, "isochoric_heat_capacity_MJ_per_m3_K": 1.53, "heat_carriers": {"median_free_path_nm": 4.6, "median_speed_km_per_s": 1.9, "median_lifetime_ps": 2.7, "percent_of_heat_capacity_that_carries_half_the_heat": 0.96}, "heat_carriers_along_the_best_direction": {"median_speed_km_per_s": 1.8, "median_lifetime_ps": 1.2, "percent_of_heat_capacity_that_carries_half_the_heat": 1.1}, "heat_carriers_along_the_worst_direction": {"median_speed_km_per_s": 1.2, "median_lifetime_ps": 3.1, "percent_of_heat_capacity_that_carries_half_the_heat": 0.4}, "frequency_below_which_heat_is_carried_cm-1": {"50%": 26, "90%": 471}, "percent_of_heat_by_frequency_cm-1": {"0 to 100": 73, "100 to 200": 6, "200 to 300": 1, "300 to 400": 1, "400 to 500": 11, "500 to 600": 6, "over 600": 2}, "percent_of_heat_by_branch": {"1": 22, "2": 21, "3": 16, "4": 1, "5": 2, "6": 1, "7 to 72": 37}, "modes_that_carry_the_most_heat": [{"branch": 3, "at": "q = (0, 0, 1/5)", "equivalent_wavevectors": 2, "frequency_cm-1": 25, "speed_km_per_s": 3.6, "lifetime_ps": 11, "percent_of_heat": 4.5}, {"branch": 3, "at": "q = (0, 1/7, −1/5)", "equivalent_wavevectors": 2, "frequency_cm-1": 26, "speed_km_per_s": 3.3, "lifetime_ps": 7.4, "percent_of_heat": 2.5}, {"branch": 3, "at": "q = (1/7, 0, 0)", "equivalent_wavevectors": 2, "frequency_cm-1": 20, "speed_km_per_s": 3.4, "lifetime_ps": 7.1, "percent_of_heat": 2.3}, {"branch": 1, "at": "q = (1/7, 0, 0)", "equivalent_wavevectors": 2, "frequency_cm-1": 7, "speed_km_per_s": 1.6, "lifetime_ps": 30, "percent_of_heat": 2.1}, {"branch": 1, "at": "q = (0, 0, 1/5)", "equivalent_wavevectors": 2, "frequency_cm-1": 12, "speed_km_per_s": 1.9, "lifetime_ps": 18, "percent_of_heat": 2.1}, {"branch": 2, "at": "q = (0, 1/7, 0)", "equivalent_wavevectors": 2, "frequency_cm-1": 10, "speed_km_per_s": 1.9, "lifetime_ps": 19, "percent_of_heat": 1.8}, {"branch": 3, "at": "q = (0, 1/7, 0)", "equivalent_wavevectors": 2, "frequency_cm-1": 20, "speed_km_per_s": 3.1, "lifetime_ps": 6.3, "percent_of_heat": 1.7}, {"branch": 2, "at": "q = (1/7, 0, 0)", "equivalent_wavevectors": 2, "frequency_cm-1": 13, "speed_km_per_s": 2.2, "lifetime_ps": 12, "percent_of_heat": 1.6}], "heat_capacity_weighted_anharmonic_linewidth_percent_of_frequency": 7.6, "cubic_forces_at_classical_thermal_displacements_percent_of_harmonic": 23, "four_phonon_percent_of_heat_carrying_phonons_scattering": 16, "tunnelling_percent_of_conductivity": 44}, "ground_state": {"method": "r²SCAN+rVV10", "program": "dft", "energy_above_hull_meV_per_atom": 0, "magnetic_order": "ferrimagnetic", "kind_of_order_is_decided_in_this_method": false}, "notes_on_the_results": {"notes": ["The direction of the lowest principal value lies 34° from a.", "The conductivity would be 12% higher without four-phonon scattering, and unchanged in the relaxation-time approximation.", "Our own correction for the longest sound waves, which phono3py's mesh samples poorly, gives 8% of the conductivity.", "The grains' walls are taken to scatter every phonon. The conductivity in grains includes 0.26 W/(m K) of tunnelling, which was calculated again with the walls' scattering added to the modes' widths. The values by axis within one grain include tunnelling.", "Tunnelling isn't calculated again for the mean values without four-phonon scattering and with one isotope of each element, but is held at 0.26 W/(m K).", "By the fitted force constants, the lowest optical mode at Γ is 36 cm⁻¹, with 61% of its kinetic energy on Br (19% on Br2 and 12% on Br6) and 38% on Gd (21% on Gd4); and the lowest mode of the waves that double the cell, at q = (0, 1/2, 0), is 12 cm⁻¹, with 50% of its kinetic energy on Gd (13% on Gd1 and 13% on Gd4) and 48% on Br (14% on Br5 and 11% on Br1). Under 40 cm⁻¹ the fit can be off by tens of cm⁻¹, and can hide a weak instability. A mode can be low because its atoms are heavy, so these shares needn't show which atom is held most loosely.", "At 600 K its phonons are strongly damped. Heat then also shifts their frequencies, which is left out, and can change the value by a third or more.", "A separate calculation of its harmonic spectrum, by frozen waves, found no imaginary mode at its own wavevectors.", "The remaining notes are on the crystal's structure and ground state.", "The magnetic order is undecided, since the lowest states are too close to rank with confidence. Its opposed Gd moments are equal, as in an antiferromagnet, and it counts as ferrimagnetic only because no symmetry relates their sites."]}, "run_times": {"this_property": ["Drawing of randomly displaced supercells: 4 s on 4 vCPUs (AMD EPYC).", "r²SCAN+rVV10 single point, 146 runs (spin-polarised): from 16 s (72 atoms, 2 k-points) to 3.1 min (120 atoms, 4 k-points) on 16 vCPUs, summing to 3.1 h.", "PBEsol single point, 2 runs (24 atoms, spin-polarised): 13 s (18 k-points) and 57 s (80 k-points) on 16 vCPUs (Intel Xeon).", "PBEsol relaxation (24 atoms, 18 k-points, spin-polarised, 6 steps): 40 s on 16 vCPUs (Intel Xeon).", "PBEsol single point with band energies, 2 runs (24 atoms, 80 k-points, spin-polarised): 1.7 min (bands at 37 k-points) and 2.8 min (bands at 96 k-points) on 16 vCPUs (Intel Xeon).", "PBEsol DFPT permittivity and Born charges with their ground state (24 atoms, 36 k-points, further k-points of its own for the field's response, spin-polarised): 4.6 min on 16 vCPUs (Intel Xeon).", "phono3py and FourPhonon, phonon Boltzmann transport with three-phonon scattering and randomly sampled four-phonon processes, after a fit of force constants to given forces (24 atoms, 245 three-phonon q-points): 17 min on 16 vCPUs (AMD EPYC).", "Together these used 57 vCPU-hours."]}}